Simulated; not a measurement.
{"formula": "ZrCu9In2", "space_group": "R-3m", "property": "optical response and colour of a metal", "method": {"name": "r²SCAN", "program": "dft", "known_error": "In our tests on 21 metals, its reflectance near 633 nm missed the measured one by 4 percentage points in the median, but by 19 to 28 in copper, TiN and AuAl₂, and in an earlier test by 38 in VN."}, "notes": ["The spectrum is that of independent particles, without local fields or spin–orbit coupling. The free electrons' damping isn't calculated, but taken as 0.1 eV. The transitions between bands are smeared by 0.1 eV, and their lifetimes, which would smooth peaks and dips, are left out.", "A reflectance is a flat surface's at normal incidence, and the colour is that of its mirror reflection in daylight. They and ε are means over polarisations. The film is free-standing and has that mean ε, and the sunlight is AM1.5G. The sphere is far smaller than the wavelength, and a value for a range is a mean over photon energy.", "r²SCAN puts the filled d bands of Cu too high, so any transitions from them begin too low, in a true metal by some tenths of an eV.", "The lowest plasmon is taken as the first energy at which ε₁ rises through zero with an ε₂ under 2, or under 5 if that zero is sharp. The strongest peak of energy loss can lie far higher. Over 8 eV ε₁ often grazes zero, so the plasmon can be many eV wide, and another zero could have counted. Its energy hasn't been tested against measurement."], "structure": {"cell": {"a": 4.92, "c": 24.048}, "sites": [["Zr", "3a", 0, 0, 0], ["Cu", "3b", 0, 0, 0.5], ["Cu", "6c", 0, 0, 0.3338], ["Cu", "18h", 0.1651, 0.8349, 0.2502], ["In", "6c", 0, 0, 0.1386]], "relaxed_in": "r²SCAN", "starting_structure": "a calculated one from the Alexandria database"}, "values": {"unscreened_plasma_energy_of_free_electrons_eV": 4.11, "least_unscreened_plasma_energy_over_polarisations_eV": 3.71, "polarisation_of_plasmon_and_onset": "across c", "lowest_plasmon_eV": 12.79, "interband_onset_eV": null, "reflectance_percent": {"450 nm": 58, "550 nm": 67, "633 nm": 67, "650 nm": 67}, "permittivity_at_633_nm": {"ε1": -12, "ε2": 20}, "interband_ε2": {"0.5 eV": 145, "0.75 eV": 72, "1 eV": 59, "1.25 eV": 38, "1.5 eV": 29, "2 eV": 19, "3 eV": 11, "5 eV": 7.4}, "plasmonic_quality_−ε1/ε2_at_633_nm": 0.59, "colour_CIELAB": {"L*": 85, "a*": -2, "b*": 6, "C*": 6}, "sunlight_absorbed_by_an_opaque_piece_percent": 30, "daylight_through_a_10_nm_film_percent": 23, "width_of_hyperbolic_range_eV": 0.0, "absorption_of_a_small_sphere_in_water_um2_per_um3": {"400 to 700 nm": 17, "700 to 1350 nm": 3.4}, "mean_interband_ε2_from_800_to_2500_nm": 60}, "ground_state": {"method": "r²SCAN", "program": "dft", "energy_above_hull_meV_per_atom": 27, "magnetic_order": "none"}, "notes_on_the_results": {"notes": ["The free electrons' plasma energy is 4.11 eV (4.3 across c and 3.7 along c). The plasmon is given for light polarised across c, where the crystal conducts best. With the transitions between bands, the lowest plasmon lies at 12.79 eV, where that polarisation's ε₁ rises through zero and ε₂, with the free electrons' part, is 1.2.", "For light polarised across c, the ε₂ of the transitions between bands is already over 1 at 0.3 eV, the lowest energy that is looked at, so no onset is given. A clear window, in which it stays under 1 just above the plasmon, is looked for only where the plasmon lies under 5 eV.", "At 633 nm, depending on the polarisation, it reflects 65% across c and 70% along c, a contrast of 5 points.", "The absorption of a small sphere of it in water has no strong, clear peak between 0.5 and 5 eV, but rises to 73 μm² per μm³ by 5 eV. The sphere's plasmon needs ε₁ near −3.5 and a small ε₂."]}, "run_times": {"this_property": ["r²SCAN single point with independent-particle optics (12 atoms, 392 k-points, 165 bands, k·p interpolation between the k-points): 2.0 min on 4 vCPUs (Intel Xeon)."]}}